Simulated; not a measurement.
{"formula": "Cu2HgSnS4", "space_group": "I-42m", "property": "point defect", "of": {"defect": "Cu vacancy"}, "method": {"name": "HSE06 supercell at one k-point, with the atoms held where r²SCAN left them after a search in PBEsol, and corrected for its size", "program": "VASP 6.6.1, with our DFT code for the band gap and the permittivities, and pydefect 0.10.1 for the correction", "known_error": "This sort of defect wasn't checked systematically, but donors' levels deeper than 0.1 eV were 0.3 eV from measured ones on average, and anion vacancies' 0.5 eV; those tests had no host whose gap r²SCAN closes."}, "notes": ["A shallow level's depth isn't the hybrid's own, since the model takes its mass and permittivity from the study in r²SCAN.", "The remaining notes are on the crystal's structure and ground state.", "r²SCAN puts Cu's and Ag's filled d levels too high, so such a compound's gap is typically 0.6 to 1.1 eV too narrow, and can close."], "caution": "Some of these results are doubtful; see the notes after them.", "structure": {"cell": {"a": 5.587, "c": 10.934}, "sites": [["Cu", "4d", 0, 0.5, 0.25], ["Hg", "2a", 0, 0, 0], ["Sn", "2b", 0, 0, 0.5], ["S", "8i", 0.2399, 0.2399, 0.3588]], "relaxed_in": "r²SCAN", "starting_structure": "a calculated one from the Materials Project"}, "values": {"host_band_gap_eV": 0.69, "stable_charges": [0, -1], "transition_levels": [{"charges": "0/-1", "above_valence_band_eV": 0.03, "below_conduction_band_eV": 0.66, "kind": "shallow acceptor"}]}, "ground_state": {"method": "r²SCAN", "program": "our DFT code", "energy_above_hull_meV_per_atom": 6, "magnetic_order": "none"}, "notes_on_the_results": {"notes": ["Charges from +1 to −1 were calculated, in a supercell of 48 atoms whose images lie 10.4 Å apart. There, at one mean-value k-point, away from Γ, VASP relaxed six defect structures with PBEsol, and then, with r²SCAN, the best at each charge that the defect held. A relaxation stops, often at its first step in the second functional, once it is predicted to gain under 4 meV more in the first or 8 meV in the second, and that gain is counted. One that runs out of steps may have up to 50 meV left. The size correction (after Kumagai and Oba) uses a static permittivity of 18.3 to 18.4 by axis, from our DFT code's perturbation theory with r²SCAN. That functional gives this crystal next to no gap, so the permittivity is a rough one, from a coarse k-mesh that avoids the points of high symmetry.", "VASP then ran HSE06 on two of the defect's structures and on the perfect cell, with the atoms held. Those are the states that were stable in r²SCAN or might become so, and the hybrid hasn't tested any other charge. The valence-band top is the perfect cell's highest level, moved by r²SCAN's step from its k-point to the true top, and the gap of 0.7 eV is HSE06's by our DFT code. Spin–orbit coupling is left out, and may narrow that gap by up to a few tenths of an eV.", "As the Fermi level rises through the gap, the defect's charge goes from 0 to −1. (0/−1) is shallow: no deeper state of its hole was found, and a hydrogen-like model with a calculated band mass of 0.85 free-electron masses binds it by roughly 0.034 eV. No positive state was found to be stable in the gap.", "Counting from the valence-band top, the study from r²SCAN's energies, in the same gap, has (0/−1) shallow, about 0.034 eV from the valence-band top by a hydrogen-like model.", "At a charge of −1, its 4 nearest S (at first 2.31 Å away) move by under 0.05 Å on average.", "In HSE06 some of the charge is in a band at a charge of 0, so that state is left out.", "These further numbers aren't settled. A state at a charge of 0 isn't counted, since some of the charge is in a band. If it is counted, then by HSE06's own states, at 0 and −1, (0/−1) lies 0.07 eV above the valence-band top. The energy of so spread a hole depends on the cell. At its one k-point, the perfect crystal's highest filled level lies 0.13 eV below the valence-band top, and the hole gains up to 0.13 eV by exchange with itself.", "With so narrow a gap in r²SCAN the bands are far from parabolic, so the band mass is rough, and so is a shallow level's depth.", "In r²SCAN the crystal's bands meet or nearly do, so its step to the valence-band top is rough."]}, "run_times": {"this_property": ["Our DFT code, r²SCAN single point (8 atoms, 75 k-points): 6 s on 4 vCPUs (AMD EPYC).", "Our DFT code, HSE06 single point with band energies, 2 runs (8 atoms, 5×5×5 k-mesh): 45 s (bands at 1 k-point) and 64 s (bands at 3 k-points) on 16 vCPUs (AMD EPYC).", "Our DFT code, HSE06 single point (8 atoms, 5×5×5 k-mesh): 38 s on 16 vCPUs (AMD EPYC).", "Our DFT code, r²SCAN single point with band energies (8 atoms, 147 k-points, bands at 4 k-points): 13 s on 4 vCPUs (Intel Xeon).", "Our DFT code, r²SCAN DFPT permittivity and Born charges with their ground state (8 atoms, 75 k-points): 9.5 min on 4 vCPUs (AMD EPYC).", "Our DFT code, r²SCAN DFPT Γ-point phonons with their ground state (8 atoms, 75 k-points): 7.8 min on 16 vCPUs (AMD EPYC).", "pydefect, finite-size charge corrections, 6 runs: 2 to 3 s each on 4 vCPUs (AMD EPYC), summing to 14 s.", "Its runs, timed or not, include those on the perfect crystal, and the semilocal search for the defect's structures."]}}